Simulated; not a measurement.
{"formula": "Cr2CoIr", "space_group": "I4/mmm", "property": "magnetic ground state among collinear orders", "method": {"name": "r²SCAN", "program": "dft", "known_error": "On metals of V to Ni other than oxides and halides in our tests, it told rightly whether a magnet has a net moment or is an antiferromagnet in 82 of 96, made strong magnets' net moments 14% too large on average, and gave moments to 13 of 22 that have no magnetic order. Its competing phases and elements may have used any of our builds. Put on one zero, their energies agreed within 0.13 meV per atom in nine of ten, but about one magnetic run in fifty ended in another state."}, "notes": ["The moments are spins alone, and a site's is that within a sphere whose radius is about 0.4 of its atom's shortest bond.", "The values with spin–orbit coupling rest on a further run, with no atom moved and the spins started along c. All the others leave it out.", "r²SCAN puts the magnetic metals Cr, Fe and Co too low in energy beside many of their compounds, so one that has been made can seem unstable, most of all where that element is among its competing phases.", "Plain r²SCAN's moments in the antiferromagnetic metals that we tested were about right where the measured ones are large, but 1 to 2 μB too high where those are about 2 μB or less. Plain r²SCAN also gives moments, small or large, to many metals that have no magnetic order.", "r²SCAN's large moments on Cr made several metals' volumes over 5% too large in our tests."], "caution": "Some of these results are doubtful; see the notes after them.", "values": {"magnetic_order": "antiferromagnetic", "kind_of_order_is_decided_in_this_method": true, "net_moment_μB_per_formula_unit": 0.0, "site_moments_μB": {"Cr": [2.63, -2.63], "Co": [1.48, -1.48], "Ir": [0.16, -0.16]}, "with_spin_orbit": {"sizes_of_spin_moments_μB": {"Cr": 2.62, "Co": 1.46, "Ir": 0.15}}, "without_it_on_the_same_k_points": {"sizes_of_spin_moments_μB": {"Cr": 2.62, "Co": 1.48, "Ir": 0.16}}, "list_of_orders": [{"order": "the ground state's order (spins opposed in all of the Cr–Cr pairs at 2.58 Å, half of the Co–Cr pairs at 2.65 Å and none of the Cr–Cr pairs at 3.84 Å)", "energy_meV_per_magnetic_atom": -372}, {"order": "spins opposed in all of the Cr–Cr pairs at 2.58 Å, half of the Co–Cr pairs at 2.65 Å and all of the Cr–Cr pairs at 3.84 Å", "energy_meV_per_magnetic_atom": -264}, {"order": "spins opposed in half of the Cr–Cr pairs at 2.58 Å, half of the Co–Cr pairs at 2.65 Å and none of the Cr–Cr pairs at 3.84 Å", "energy_meV_per_magnetic_atom": -154}, {"order": "Co opposed to Cr (spins opposed in none of the Cr–Cr pairs at 2.58 Å, all of the Co–Cr pairs at 2.65 Å and none of the Cr–Cr pairs at 3.84 Å)", "energy_meV_per_magnetic_atom": -114}, {"order": "parallel spins", "energy_meV_per_magnetic_atom": 0}]}, "structure": {"cell": {"a": 3.652, "c": 7.689}, "sites": [["Cr", "4d", 0, 0.5, 0.25], ["Co", "2a", 0, 0, 0], ["Ir", "2b", 0, 0, 0.5]], "relaxed_in": "r²SCAN", "starting_structure": "a calculated one from the Alexandria database"}, "ground_state": {"method": "r²SCAN", "program": "dft", "energy_above_hull_meV_per_atom": 102}, "notes_on_the_results": {"notes": ["By their coarse meshes of k-points, the list's energies can be several meV off.", "Spins are opposed in all of the Cr–Cr pairs at 2.58 Å and in half of the Co–Cr pairs at 2.65 Å. The spins form alternating (100) layers, 1.8 Å apart.", "This is the lowest state found from 22 collinear starts. The list's distances and energies, per Cr or Co atom, are from rougher runs with fewer k-points, on one structure close to the final one. With the two compared states relaxed and with the full k-points, this state lies 191 meV per Cr or Co atom below the state without moments. Some spins of a parallel start turned over by themselves, so there is no relaxed parallel state to compare with. The list leaves out further states, from −101 up.", "In its magnetic order, a distortion strains the crystal by up to 2.2% and shifts atoms by up to 0.02 Å, which is averaged out in the structure that is given."]}}